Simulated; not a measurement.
{"formula": "Sr5Al9", "space_group": "R-3m", "property": "surface energy and work function", "of": {"face": "(1 0 -1 1)", "termination": "half a plane of Sr, with Sr at 0.92 Å and Al at 1.13 Å beneath it as cut"}, "method": {"name": "r²SCAN on a slab", "program": "dft", "known_error": "In our r²SCAN tests, work functions were 0.2 eV too low on average and up to 0.7 (37 faces of 16 crystals), and five elements' mean surface energies within 21% of measurement; compounds' are untested."}, "notes": ["The surface stress is rough: in our test on one face of a metal, it went from 0.8 to 1.9 N/m with the mesh and the thickness.", "The cut leaves half of one plane on each side, and a face that ends in a whole plane can have very different values.", "The cut breaks 28.5 Sr–Al (3.36 to 3.96 Å), 7.1 Sr–Sr (3.58 to 3.83 Å) and 5.7 Al–Al (2.87 Å) bonds per nm², for the two new faces together.", "The slab is bare and stoichiometric. A learned potential (PET-OMat) chose its cut and starting positions, from which r²SCAN relaxed it. A reconstruction may have been missed, and no other thickness was tried."], "structure": {"cell": {"a": 5.861, "c": 35.612}, "sites": [["Sr", "3a", 0, 0, 0], ["Sr", "6c", 0, 0, 0.1832], ["Sr", "6c", 0, 0, 0.283], ["Al", "3b", 0, 0, 0.5], ["Al", "6c", 0, 0, 0.3764], ["Al", "18h", 0.1632, 0.8368, 0.1011]], "relaxed_in": "r²SCAN", "starting_structure": "a measured one from the Crystallography Open Database", "slab": {"atoms": 84, "thickness_A": 15.1, "surface_cell": {"a": 11.72, "b": 12.34, "gamma": 103.7}}}, "values": {"surface_energy_J_per_m2": 0.75, "work_function_eV": 2.57, "tensile_surface_stress_averaged_over_directions_N_per_m": 0.5, "outer_atoms_move_out_from_slab_middle_A": {"Sr": -0.3}}, "ground_state": {"method": "r²SCAN", "program": "dft", "energy_above_hull_meV_per_atom": 0, "magnetic_order": "none"}, "notes_on_the_results": {"notes": ["Another cut of this face gives 0.76 J/m², as the mean of its two sides."]}, "run_times": {"this_property": ["The learned potential PET-OMat, first guess at the structure, which DFT may not use (14 atoms): 13 s on 4 vCPUs (AMD EPYC).", "The learned potential PET-OMat, screening and relaxations of candidate slabs, 3 runs (at most 112 atoms): from 2.6 min (1 face) to 7.9 min (12 faces) on 16 vCPUs (AMD EPYC), summing to 13 min.", "r²SCAN relaxation in a fixed cell (14 atoms, 49 k-points, cell with vacuum, 4 steps): 38 s on 4 vCPUs (Intel Xeon 6975P-C).", "r²SCAN relaxation in a fixed cell (28 atoms, 28 k-points, cell with vacuum, 5 steps): 3 s on one H100 GPU.", "r²SCAN relaxation in a fixed cell, 4 runs (cell with vacuum): from 40 s (42 atoms, 21 k-points, 5 steps) to 91 s (42 atoms, 21 k-points, 6 steps) on 16 vCPUs, summing to 4.9 min.", "r²SCAN single point, 3 runs: from 16 s (14 atoms, 100 k-points, cell with vacuum) to 2.7 min (28 atoms, 60 k-points, cell with vacuum) on 4 vCPUs (Intel Xeon 6975P-C), summing to 3.9 min.", "r²SCAN single point, 8 runs: from 24 s (14 atoms, 650 k-points) to 3.3 min (84 atoms, 25 k-points, cell with vacuum) on 16 vCPUs, summing to 7.8 min.", "Together these used 7.2 vCPU-hours and 3 s of an H100.", "These runs were for 6 cuts of its faces together."]}}